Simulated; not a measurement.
{"formula": "KAg2PS4", "space_group": "I-42m", "property": "the gap in a hybrid made for molecules, with unscreened exchange at long range", "method": {"name": "a long-range corrected hybrid, starting from the crystal as relaxed in r²SCAN", "program": "dft", "settings": {"hybrid": "LC-wPBE"}, "run_in": "LC-ωPBE", "as_run": ["The DFT code calculated the crystal as relaxed in r²SCAN, with no atom moved, in LC-ωPBE, which has no exact exchange at short range and 100% at long range, on PBE."], "in_general": "CAM-B3LYP (Yanai et al., 2004) and LC-ωPBE (Vydrov and Scuseria, 2006) lack a crystal's screening. Spin–orbit coupling and zero-point motion are left out. Allowing for those, in our tests CAM-B3LYP's gaps were 1 to 3 eV too wide in semiconductors and main-group oxides, and LC-ωPBE's 4 to 5, reaching 5 and 7 with partly filled d shells. CAM-B3LYP was within about 1 eV in alkali halides and alkaline-earth fluorides. The DFT code gives the levels and the moments. Our own scripts find the band edges, taking levels between the k-mesh's points from a like hybrid of shorter range."}, "notes": ["The DFT code calculated the crystal as relaxed in r²SCAN, with no atom moved, in LC-ωPBE, which has no exact exchange at short range and 100% at long range, on PBE."], "values": {"band_gap_by_LC-ωPBE_in_eV": 7.34}, "structure": {"cell": {"a": 6.632, "c": 8.247}, "sites": [["K", "2a", 0, 0, 0], ["Ag", "4d", 0, 0.5, 0.25], ["P", "2b", 0, 0, 0.5], ["S", "8i", 0.1813, 0.1813, 0.3601]], "relaxed_in": "r²SCAN", "starting_structure": "a measured one from the Crystallography Open Database"}, "notes_on_the_results": {"notes": ["Band gap (LC-ωPBE): 7.34 eV, indirect, from the zone-boundary point k = (0, 0, 1) to Γ. The least direct gap is 7.70 eV, at the zone-boundary point k = (0, 0, 1). r²SCAN's own gap is 1.61 eV, and its least direct gap is 2.08 eV. Here k is in the reciprocal axes of the conventional cell."]}, "run_times": {"this_calculation": ["LC-ωPBE single point (8 atoms, 75 k-points): 20 s on 16 vCPUs (AMD EPYC).", "The DFT code, double-range-separated hybrid single point with band energies (8 atoms, 75 k-points, bands at 3 k-points): 51 s on 16 vCPUs (Intel Xeon).", "Together these used 19 vCPU-minutes."]}}